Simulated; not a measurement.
{"formula": "CaBi2MnO6", "space_group": "R3", "property": "surface energy and band edges", "of": {"face": "(1 1 -2 6)", "terminations": ["O, with O at 0.76 Å and Ca at 1.07 Å beneath it as cut", "2 Bi, with O at 0.12 Å and MnO3 at 0.45 Å beneath it as cut"]}, "method": {"name": "r²SCAN+U (U = 1.7 eV on Mn) on a slab", "program": "dft"}, "notes": ["The slab's two sides differ, so its energy and stress are their means, and any pair of numbers is in the order of the terminations.", "With a U, the d or f electrons at a face may have several states, and no other was sought.", "The slab is bare and stoichiometric. A learned potential (PET-OMat) chose its cut.", "The values leave out spin–orbit coupling.", "The remaining notes are on the crystal's structure and ground state.", "In our tests on oxides, the gap in r²SCAN with a U missed measured ones by 0.5 eV on average, and was about as often too wide as too narrow.", "With spin–orbit coupling a gap in r²SCAN+U is usually too narrow, so it needn't be nearer the real one than the gap without.", "r²SCAN+U can choose the wrong magnetic order, or give one to a crystal that really has none."], "caution": "Some of these results are doubtful; see the notes after them.", "values": {"mean_surface_energy_J_per_m2": null, "ionisation_energy_eV": null, "electron_affinity_eV": null}, "structure": {"cell": {"a": 5.716, "c": 14.227}, "sites": [["Ca", "3a", 0, 0, 0], ["Bi", "3a", 0, 0, 0.2208], ["Bi", "3a", 0, 0, 0.7238], ["Mn", "3a", 0, 0, 0.5131], ["O", "9b", 0.0482, 0.77, 0.5992], ["O", "9b", 0.0914, 0.3421, 0.1113]], "relaxed_in": "r²SCAN+U (U = 1.7 eV on Mn)", "starting_structure": "a calculated one from the Alexandria database", "slab": {"atoms": 100, "thickness_A": 18.2, "surface_cell": {"a": 8.13, "b": 9.9, "gamma": 114.0}}}, "ground_state": {"method": "r²SCAN+U", "program": "dft", "energy_above_hull_meV_per_atom": 68, "magnetic_order": "antiferromagnetic"}, "notes_on_the_results": {"notes": ["As cut, the slab has an electric field inside, from a polar cut or from charge that passes between its sides, and it wasn't relaxed. Another termination of this face needn't have one. Such a field tilts a slab's levels, and makes its energy depend on its thickness. So its figures are unreliable, and none is given as a value.", "The cut breaks 8.2 Bi–O (2.30 to 2.52 Å), 4.1 Ca–O (2.21 to 2.36 Å) and 4.1 Mn–O (1.91 to 1.93 Å) bonds per nm², for the two new faces together."], "on_the_method": {"known_error": "None applies, since it gives no value."}}, "run_times": {"this_property": ["The learned potential PET-OMat, first guess at the structure, which DFT may not use (20 atoms): 10 s on 4 vCPUs (Intel Xeon).", "The learned potential PET-OMat, screening and relaxations of candidate slabs, 9 runs: from 8 s (at most 96 atoms) to 12 min (at most 200 atoms, 8 faces) on 16 vCPUs, summing to 28 min.", "r²SCAN+U single point, 33 runs (spin-polarised): from 9 s (20 atoms, 40 k-points) to 16 min (120 atoms, 35 k-points, cell with vacuum) on 16 vCPUs, summing to 2.0 h.", "r²SCAN+U single point, 6 runs (spin-polarised, cell with vacuum): from 16 min (320 atoms, 4 k-points) to 45 min (320 atoms, 15 k-points) on 32 vCPUs (Intel Xeon), summing to 2.8 h.", "r²SCAN+U relaxation in a fixed cell, 4 runs (spin-polarised, cell with vacuum): from 2.2 min (60 atoms, 4 k-points, 7 steps) to 10 min (160 atoms, 6 k-points, 10 steps) on 16 vCPUs (AMD EPYC), summing to 18 min.", "r²SCAN+U relaxation in a fixed cell (160 atoms, 16 k-points, spin-polarised, cell with vacuum, 6 steps): 27 min on 32 vCPUs (Intel Xeon).", "r²SCAN+U single point with band energies (160 atoms, 30 k-points, bands at 14 k-points, spin-polarised, cell with vacuum): 51 min on 32 vCPUs (Intel Xeon).", "r²SCAN+U single point with band energies (20 atoms, 24 k-points, bands at 1 k-point, spin-polarised): 32 s on 4 vCPUs (Intel Xeon).", "r²SCAN+U single point with band energies (100 atoms, 12 k-points, bands at 17 k-points, spin-polarised, cell with vacuum): 5.9 min on 16 vCPUs (AMD EPYC).", "HSE06 single point with band energies (20 atoms, 24 k-points, bands at 2 k-points, spin-polarised): 82 s on 16 vCPUs (AMD EPYC).", "HSE06 single point (100 atoms, 4 k-points, spin-polarised, cell with vacuum): 20 min on 16 vCPUs (Intel Xeon).", "Together these used 182 vCPU-hours.", "These runs were for 10 cuts of its faces together."]}}